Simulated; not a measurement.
{"formula": "Rb2AgSb", "space_group": "Cmcm", "property": "Mössbauer parameters", "of": {"nucleus": "121Sb"}, "method": {"name": "r²SCAN+rVV10", "program": "dft", "known_error": "In our tests its isomer shifts missed 16 measured ones by 0.5 mm/s on average, and its quadrupole couplings missed 83 measured ones of various elements, three of them Sb's, by 10% in the median."}, "notes": ["The parameters are for atoms at rest. Velocities are for the γ ray of 37.13 keV. The coupling is eQVzz, for the ground level's tabulated quadrupole moment Q of −543 mb (Stone, IAEA, INDC(NDS)-0833, 2021).", "The isomer shift is against InSb, from the density at the nucleus by a straight line that is fitted to the measured shifts of 16 sites. In our tests that line put InSb itself at +0.47 mm/s, and not at zero. How well it ranks similar crystals hasn't been tested.", "Spin–orbit coupling is left out, which can move the gradients at and beside Sb. In our tests it moved some heavy elements' by next to nothing, and Bi's in Bi₂Se₃ by over half.", "The remaining notes are on the crystal's structure and ground state.", "The gap in r²SCAN+rVV10 is typically 20 to 30% too narrow, by our tests."], "values": {"sites": {"Sb": {"isomer_shift_mm_per_s": 1.08, "quadrupole_coupling_mm_per_s": 4.03, "Vzz_1e21_V_per_m2": -9.2, "asymmetry": 0.71, "Vzz_axis": "along a"}}}, "structure": {"cell": {"a": 10.888, "b": 8.404, "c": 6.443}, "sites": [["Rb", "8g", 0.17, 0.3505, 0.25], ["Ag", "4a", 0, 0, 0], ["Sb", "4c", 0, 0.7433, 0.25]], "relaxed_in": "r²SCAN+rVV10", "starting_structure": "a calculated one, made by putting other elements into a structure from the Materials Project or the Crystallography Open Database and relaxing it with the learned potential PET-OMat"}, "ground_state": {"method": "r²SCAN+rVV10", "program": "dft", "energy_above_hull_meV_per_atom": 0, "magnetic_order": "none"}, "notes_on_the_results": {"notes": ["By Löwdin's projections, Sb's valence shell holds 1.74 s and 4.55 p electrons, of which the p orbital along the axis of Vzz holds 1.63 electrons, and the two across it 1.46 each on average. These counts move charge from anions to cations, so they compare only between sites with like neighbours, and to about 0.03 electron. In our tests an imbalance of under 0.2 electron followed the gradient poorly. In a few test crystals an s electron was worth about −19 mm/s of shift, and a p electron +1."]}, "run_times": {"this_property": ["r²SCAN+rVV10 single point with electric field gradients (8 atoms, 144 k-points): 29 s on 4 vCPUs (Intel Xeon).", "r²SCAN+rVV10 single point (8 atoms, 144 k-points): 24 s on 4 vCPUs (Intel Xeon).", "Together these used 3.5 vCPU-minutes."]}}